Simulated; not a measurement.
{"formula": "MnFe2Sn3", "space_group": "Cmmm", "property": "magnetic moments under pressure", "method": {"name": "r²SCAN, from cells of slightly less and more volume with the shape and atoms relaxed, at 0 K", "program": "dft", "known_error": "In our tests of r²SCAN on three strongly magnetic metals, the net moment's fall with pressure was within 12% of the measured one in two of them, but three times too small in YFe₂, and in 29 crystals whose d ln m/d ln V was 1 or more, another meta-GGA found no magnetic order in half, and typically differed by a factor of two in the rest."}, "notes": ["Those differ slightly, which adds to the error of any difference between the runs, and can by itself fail a check.", "The values leave out spin–orbit coupling.", "The remaining notes are on the crystal's structure and ground state.", "r²SCAN puts the magnetic metals Cr, Fe and Co too low in energy beside many of their compounds, so one that has been made can seem unstable, most of all where that element is among its competing phases. r²SCAN puts grey tin, the reference for Sn, about 0.1 eV per atom too far below white tin, the metal (against the real difference in Mehl et al., arXiv:2010.07168). So a metal's formation energy can be about 0.1 eV too high for each Sn atom, as our fit to measured intermetallics also finds, with a wide scatter. That changes its energy above the hull only where elemental Sn is a competing phase.", "r²SCAN can give a metal moments that are too large, or that the real one lacks, and can choose the wrong order."], "structure": {"cell": {"a": 5.326, "b": 9.321, "c": 4.519}, "sites": [["Mn", "2a", 0, 0, 0], ["Fe", "4e", 0.25, 0.25, 0], ["Sn", "2b", 0.5, 0, 0], ["Sn", "4j", 0, 0.1681, 0.5]], "relaxed_in": "r²SCAN", "starting_structure": "a calculated one from the Open Quantum Materials Database"}, "values": {"log_moment_slope_with_log_volume": 1.24, "hydrostatic_bulk_modulus_GPa": 67.0}, "ground_state": {"method": "r²SCAN", "program": "dft", "energy_above_hull_meV_per_atom": 40, "magnetic_order": "ferromagnetic"}, "notes_on_the_results": {"notes": ["With 2% less and more volume (steps of 0.02 in ln V), and the shape and atoms relaxed, in the same magnetic order, the pressure changes by +1.38 and −1.30 GPa, which is a bulk modulus of 67.0 GPa. Each 1% of volume changes a by 0.29%, b by 0.39% and c by 0.32%.", "The integral of the spin density's size, which is 1.55 μB per atom, changes by −2.61% when squeezed and by +2.34% when stretched, so d ln m/d ln V is 1.24. The net moment changes by −0.267 and +0.246 μB per formula unit."]}, "run_times": {"this_property": ["r²SCAN relaxation in a fixed cell, 5 runs (6 atoms, 768 k-points, spin-polarised): from 15 s (1 step) to 25 s (3 steps) on 16 vCPUs (AMD EPYC), summing to 99 s.", "r²SCAN relaxation in a fixed cell (6 atoms, 768 k-points, spin-polarised, 3 steps): 66 s on 16 vCPUs (AMD EPYC).", "Together these used 44 vCPU-minutes."]}}